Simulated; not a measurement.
{"formula": "NaMnInCl4", "space_group": "P2_1/m", "property": "effective masses", "method": {"name": "r²SCAN+U+rVV10 without spin–orbit coupling or phonons, as the bare bands' conductivity masses, averaged over each edge's carriers at 300 K", "program": "The DFT code and BoltzTraP2 26.3.1", "known_error": "We have no test on magnets, whose masses depend strongly on the functional and the U."}, "notes": ["A carrier's mass is the harmonic mean over directions.", "The distance to the next band is the least at one k-point, among the states within 0.1 eV of the edge.", "Spin–orbit coupling on its heavy atoms can change the masses markedly.", "The moments are held in their order, which a real crystal may have lost at 300 K. Another order, even of nearly the same energy, can halve or double a heavy mass.", "Values are capped at 50 mₑ. A heavier mass is only rough, and the interpolation's noise can make it far too light.", "These masses can depend strongly on the U, and with the same U two codes differed by a quarter in one of our tests. Real carriers in such a crystal may hop as small polarons, which are left out.", "The remaining notes are on the crystal's structure and ground state.", "In our tests on five chlorides and bromides, the gap in r²SCAN with a U was up to 1.5 eV too narrow.", "r²SCAN+U+rVV10 can choose the wrong magnetic order, or give one to a crystal that really has none."], "structure": {"cell": {"a": 6.75, "b": 6.928, "c": 8.423, "beta": 107.62}, "sites": [["Na", "2e", 0.2145, 0.25, 0.0572], ["Mn", "2e", 0.7622, 0.25, 0.1769], ["In", "2e", 0.2407, 0.25, 0.5594], ["Cl", "2e", 0.5282, 0.25, 0.9056], ["Cl", "2e", 0.5661, 0.25, 0.3644], ["Cl", "4f", -0.0046, 0.494, 0.7816]], "relaxed_in": "r²SCAN+U+rVV10 (U = 1.7 eV on Mn)", "starting_structure": "a calculated one from the Alexandria database"}, "values": {"electron_mass_mₑ": 1.2, "electron_masses_by_direction_mₑ": {"at 6° from the normal to the ab plane": 0.9, "along b": 1.1, "at 6° from a": 2.5}, "electron_density_of_states_mass_mₑ": 2.0, "effective_density_of_conduction_states_at_300_K_per_cm3": 7.3e+19, "distance_to_the_next_conduction_band_of_its_spin_eV": 0.0, "hole_mass_mₑ": 1.7, "hole_masses_by_direction_mₑ": {"along c": 0.73, "along b": 3.0, "normal to the bc plane": "over 50"}, "hole_density_of_states_mass_mₑ": 3.8, "effective_density_of_valence_states_at_300_K_per_cm3": 1.9e+20, "distance_to_the_next_valence_band_of_its_spin_eV": 0.0}, "ground_state": {"method": "r²SCAN+U+rVV10", "program": "dft", "energy_above_hull_meV_per_atom": 86, "magnetic_order": "antiferromagnetic"}, "notes_on_the_results": {"notes": ["Holes: 0.73 mₑ along c, 3.03 along b and 57 normal to the bc plane, with a harmonic mean of 1.75. Their density-of-states mass, with all bands and valleys, is 3.80 mₑ. At the edge's own wavevector, the next band of its spin lies 0.08 eV lower. Among the states within 0.1 eV of the edge, that vertical distance falls to zero.", "The magnetic cell is twice as large as the crystal's primitive cell. That folds the bands, so the next band can be the same one, brought from another wavevector."]}, "run_times": {"this_property": ["r²SCAN+U+rVV10 single point with band energies, 7 runs (28 atoms, 60 k-points, spin-polarised): from 11 s (bands at 2 k-points) to 3.9 min (bands at 320 k-points) on 16 vCPUs, summing to 15 min.", "BoltzTraP2, band interpolation and Boltzmann transport (28 atoms, 16 bands, 624 irreducible k-points): 19 s on 4 vCPUs (AMD EPYC).", "Together these used 3.9 vCPU-hours."]}}